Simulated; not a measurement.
{"formula": "TaNb2Sn", "space_group": "Ama2", "property": "Mössbauer parameters", "of": {"nucleus": "119Sn"}, "method": {"name": "r²SCAN", "program": "dft", "known_error": "In our tests its isomer shifts missed 27 measured ones by 0.12 mm/s on average, and its splittings were typically a quarter off, and too large for tin(II)."}, "notes": ["The parameters are for atoms at rest. Velocities are for the γ ray of 23.87 keV. The splitting has the sign of eQVzz, for the excited level's tabulated quadrupole moment Q of −132 mb (Stone, IAEA, INDC(NDS)-0833, 2021).", "The isomer shift is against CaSnO₃ or SnO₂, from the density at the nucleus by a straight line that is fitted to the measured shifts of 27 sites. How well it ranks similar crystals hasn't been tested.", "Spin–orbit coupling is left out, which can move the gradients at and beside Ta and Sn. In our tests it moved some heavy elements' by next to nothing, and Bi's in Bi₂Se₃ by over half."], "values": {"sites": {"Sn": {"isomer_shift_mm_per_s": 1.34, "quadrupole_splitting_mm_per_s": 0.12, "Vzz_1e21_V_per_m2": -1.5, "asymmetry": 0.2, "Vzz_axis": "along a"}}}, "structure": {"cell": {"a": 5.242, "b": 7.543, "c": 7.533}, "sites": [["Ta", "4b", 0.25, 0.1212, 0], ["Nb", "4a", 0, 0, 0.3752], ["Nb", "4b", 0.25, 0.3768, 0.2542], ["Sn", "4b", 0.25, 0.2486, 0.6266]], "relaxed_in": "r²SCAN", "starting_structure": "a calculated one from the Open Quantum Materials Database"}, "ground_state": {"method": "r²SCAN", "program": "dft", "energy_above_hull_meV_per_atom": 2, "magnetic_order": "none"}, "notes_on_the_results": {"notes": ["By Löwdin's projections, Sn's valence shell holds 1.20 s and 3.06 p electrons, of which the p orbital along the axis of Vzz holds 1.03 electrons, and the two across it 1.01 each on average. These counts move charge from anions to cations, so they compare only between sites with like neighbours, and to about 0.03 electron. In our tests an imbalance of under 0.2 electron followed the gradient poorly. In a few test crystals an s electron was worth about +3.6 mm/s of shift, and a p electron −0.4."]}, "run_times": {"this_property": ["r²SCAN single point with electric field gradients, 2 runs (8 atoms): 13 s (1,296 k-points) and 21 s (2,662 k-points) on 16 vCPUs (AMD EPYC).", "r²SCAN single point (8 atoms, 600 k-points): 74 s on 4 vCPUs (Intel Xeon).", "Together these used 14 vCPU-minutes."]}}